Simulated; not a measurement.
{"formula": "PdRuF6", "space_group": "R-3", "property": "surface energy and band edges", "of": {"face": "(1 0 -1 4)", "termination": "F, with F at 0.85 Å beneath it as cut"}, "method": {"name": "r²SCAN on a slab, with HSE06 for the band edges that are marked so", "program": "dft"}, "notes": ["The cut isn't flat, but goes round some atoms.", "The cut breaks 10.6 Pd–F (2.16 to 2.18 Å) bonds per nm², for the two new faces together.", "The slab is bare and stoichiometric. A learned potential (PET-OMat) chose its cut and starting positions, from which r²SCAN relaxed it, with its middle held.", "The remaining notes are on the crystal's structure and ground state.", "r²SCAN can choose the wrong magnetic order, or give one to a crystal that really has none."], "caution": "Some of these results are doubtful; see the notes after them.", "values": {"surface_energy_J_per_m2": null, "ionisation_energy_eV": null, "electron_affinity_eV": null}, "structure": {"cell": {"a": 5.048, "c": 14.259}, "sites": [["Pd", "3a", 0, 0, 0], ["Ru", "3b", 0, 0, 0.5], ["F", "18f", -0.0066, 0.3052, 0.579]], "relaxed_in": "r²SCAN", "starting_structure": "a calculated one, made by putting other elements into a structure from the Materials Project or the Crystallography Open Database and relaxing it with the learned potential PET-OMat", "slab": {"atoms": 48, "thickness_A": 16.6, "surface_cell": {"a": 5.04, "b": 7.52, "gamma": 90.1}}}, "ground_state": {"method": "r²SCAN", "program": "dft", "energy_above_hull_meV_per_atom": 0, "magnetic_order": "antiferromagnetic", "kind_of_order_is_decided_in_this_method": false}, "notes_on_the_results": {"notes": ["The slab, or the cell that it's set against, may not have kept the crystal's state of spins and orbitals, since the slab has under a quarter of that cell's gap. So its figures are unreliable, and none is given as a value.", "The remaining notes are on the crystal's structure and ground state.", "The magnetic order is undecided, since the states that were compared may fill their orbitals differently.", "In its magnetic order, a distortion strains the crystal by up to 0.4% and shifts atoms by up to 0.02 Å, which is averaged out in the structure that is given.", "Without a U, the gap in r²SCAN of a compound with moments on an open d shell can be several times too narrow.", "The ground state leaves out spin–orbit coupling, which is strong on Ru, and can change or remove the moments, and with them the order and any gap."], "on_the_method": {"known_error": "None applies, since it gives no value."}}, "run_times": {"this_property": ["The learned potential PET-OMat, first guess at the structure, which DFT may not use (16 atoms): 11 s on 4 vCPUs (Intel Xeon).", "The learned potential PET-OMat, screening and relaxations of candidate slabs, 3 runs (at most 96 atoms): from 61 s (1 face) to 9.3 min (14 faces) on 16 vCPUs (AMD EPYC), summing to 12 min.", "r²SCAN relaxation in a fixed cell, 7 runs (spin-polarised, cell with vacuum): from 64 s (32 atoms, 15 k-points, 6 steps) to 4.1 min (48 atoms, 56 k-points, 4 steps) on 16 vCPUs (AMD EPYC), summing to 15 min.", "r²SCAN single point, 11 runs (spin-polarised): from 14 s (16 atoms, 168 k-points) to 7.7 min (48 atoms, 110 k-points, cell with vacuum) on 16 vCPUs (AMD EPYC), summing to 22 min.", "r²SCAN single point (16 atoms, 990 k-points, spin-polarised): 59 s on 16 vCPUs (AMD EPYC).", "HSE06 single point with band energies (16 atoms, 32 k-points, bands at 1 k-point, spin-polarised): 33 s on 16 vCPUs (AMD EPYC).", "r²SCAN single point with band energies (16 atoms, 32 k-points, bands at 1 k-point, spin-polarised): 17 s on 4 vCPUs (AMD EPYC).", "r²SCAN single point with band energies, 3 runs (spin-polarised): from 12 s (16 atoms, 96 k-points, bands at 1 k-point) to 4.5 min (64 atoms, 24 k-points, bands at 29 k-points, cell with vacuum) on 16 vCPUs (AMD EPYC), summing to 8.4 min.", "HSE06 single point, 3 runs (spin-polarised, cell with vacuum): from 4.9 min (32 atoms, 16 k-points) to 6.5 min (32 atoms, 12 k-points) on 16 vCPUs (AMD EPYC), summing to 16 min.", "Together these used 20 vCPU-hours.", "These runs were for 3 cuts of its faces together."]}}